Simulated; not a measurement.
{"formula": "Cu2Ga2SeS3", "space_group": "C2", "property": "point defect", "of": {"defect": "Cr on Cu's site"}, "method": {"name": "HSE06 supercell at one k-point, with the atoms held where r²SCAN left them after a search in PBEsol, and corrected for its size", "program": "VASP 6.6.1, with our DFT code for the band gap and the permittivities, and pydefect 0.10.1 for the correction", "known_error": "Twelve levels of V to Ni in five semiconductors, none an oxide or halide, lay 0.2 eV too near the valence band on average and up to 0.75."}, "notes": ["Charges from +3 to −3 were calculated, in a supercell of 48 atoms whose images lie 10.0 Å apart. There, at one mean-value k-point, away from Γ, VASP relaxed 39 defect structures with PBEsol, and then, with r²SCAN, the best at each charge that the defect held. A relaxation stops, often at its first step in the second functional, once it is predicted to gain under 4 meV more in the first or 8 meV in the second, and that gain is counted. One that runs out of steps may have up to 50 meV left. The size correction (after Kumagai and Oba) uses a static permittivity of 9.9 to 10.7 by axis.", "Where Cr has a partly filled d or f shell, its levels are less sure, since its structures and spins come from semilocal functionals, and a hybrid too can misplace such a shell.", "Only the nearest neighbours are listed, so longer bonds may be left out.", "The remaining notes are on the crystal's structure and ground state.", "r²SCAN puts Cu's and Ag's filled d levels too high, so such a compound's gap is typically 0.6 to 1.1 eV too narrow, and can close."], "structure": {"cell": {"a": 11.926, "b": 5.38, "c": 5.397, "beta": 116.67}, "sites": [["Cu", "4c", 0.1324, 0, 0.8679], ["Ga", "4c", 0.1267, 0.4804, 0.3825], ["Se", "2a", 0, 0.7444, 0], ["S", "2b", 0, 0.2353, 0.5], ["S", "4c", 0.2498, 0.2355, 0.2522]], "relaxed_in": "r²SCAN", "starting_structure": "a calculated one from the Open Quantum Materials Database"}, "values": {"host_band_gap_eV": 1.93, "stable_charges": [1, 0], "transition_levels": [{"charges": "+1/0", "above_valence_band_eV": 0.85, "below_conduction_band_eV": 1.08}]}, "ground_state": {"method": "r²SCAN", "program": "our DFT code", "energy_above_hull_meV_per_atom": 5, "magnetic_order": "none"}, "notes_on_the_results": {"notes": ["VASP then ran HSE06 on three of the defect's structures and on the perfect cell, with the atoms held. Those are the states that were stable in r²SCAN or might become so, with any other spin that lay lowest in PBEsol but that neither of the two could hold, and the hybrid hasn't tested any other charge. The valence-band top is the perfect cell's highest level, moved by r²SCAN's step from its k-point to the true top, and the gap of 1.9 eV is HSE06's by our DFT code.", "As the Fermi level rises through the gap, the defect's charge goes from +1 to 0. (+1/0) lies 0.85 eV above the valence-band top and 1.08 eV below the conduction-band bottom. No negative state was found to be stable in the gap.", "Counting from the valence-band top, the study from r²SCAN's energies, in the same gap, has (+1/0) at 0.93 eV.", "At a charge of +1, with four unpaired electrons and 95% of the atoms' spin on one Cr, it has 3 S at 2.35 to 2.41 Å and 1 Se at 2.52 Å, where Cu had 3 S at 2.29 Å and 1 Se at 2.43 Å. At a charge of 0, with five unpaired electrons and 92% of the atoms' spin on one Cr, it has 3 S at 2.39 Å and 1 Se at 2.55 Å, where Cu had 3 S at 2.29 Å and 1 Se at 2.43 Å.", "In HSE06 some of the charge is in a band at a charge of −1, so that state is left out."]}, "run_times": {"this_property": ["Our DFT code, r²SCAN single point (8 atoms, 60 k-points): 6 s on 4 vCPUs (AMD EPYC).", "Our DFT code, HSE06 single point (8 atoms, 5×5×5 k-mesh): 72 s on 16 vCPUs (AMD EPYC).", "Our DFT code, r²SCAN single point with band energies (8 atoms, 128 k-points, bands at 4 k-points): 9 s on 4 vCPUs (AMD EPYC).", "Our DFT code, r²SCAN DFPT Γ-point phonons, permittivity and Born charges with their ground state (8 atoms, 128 k-points, 432-point k-mesh for the density and further k-points of its own for the field's response): 2.0 min on 16 vCPUs (AMD EPYC).", "pydefect, finite-size charge corrections, 44 runs: 2 to 3 s each on 4 vCPUs (AMD EPYC), summing to 99 s.", "Its runs, timed or not, include those on the perfect crystal, and the semilocal search for the defect's structures."]}}